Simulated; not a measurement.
{"formula": "WCr4Ir", "space_group": "F-43m", "property": "relaxed structure and formation energy", "method": {"name": "r²SCAN", "program": "dft", "known_error": "On magnetic metals in our tests, it missed measured formation enthalpies by 0.08 eV per atom and volumes by 2% on average. Its competing phases and elements may have used any of our builds. Put on one zero, their energies agreed within 0.13 meV per atom in nine of ten, but about one magnetic run in fifty ended in another state."}, "notes": ["A learned potential took the relaxation's first steps, and DFT finished it. No distortion of lower symmetry was looked for, except any that an order of spins or orbitals brings, so the crystal may be unstable against one.", "The values with spin–orbit coupling rest on a further run, with no atom moved and the spins started along c. All the others leave it out.", "The hull is built from a list of measured and predicted phases of these elements, in the same method. Most of those were relaxed by a learned potential and then loosely by DFT, which in a few left the potential's cell as it was.", "In our tests the cohesive energies of 22 transition metals missed by 0.4 eV per atom on average, and a compound carries its elements' errors in proportion.", "The states at the Fermi level are averaged over about 0.1 eV.", "The formation energy is relative to bcc W, antiferromagnetic bcc Cr and fcc Ir.", "Our list of phases has no other structure of this formula, so none was compared.", "r²SCAN puts the magnetic metals Cr, Fe and Co too low in energy beside many of their compounds, so one that has been made can seem unstable, most of all where that element is among its competing phases. In our tests, the formation energies of CoSb, Co₂P, Zr₂Co, HfCo₂, FeGe, FeSi and Cr₃Si lay about 0.1 to 0.2 eV per atom above measured ones, but those of Pt's alloys with Cr or Fe (CrPt₃, FePt, FePt₃ and Fe₃Pt) lay about as far below."], "caution": "Some of these results are doubtful; see the notes after them.", "values": {"formation_energy_eV_per_atom": 0.158, "energy_above_hull_meV_per_atom": 259, "cohesive_energy_eV_per_atom": 4.68, "band_gap_eV": 0.0, "states_at_fermi_level_per_eV_per_atom": 0.95, "unenhanced_sommerfeld_coefficient_mJ_per_K2_per_mol_of_atoms": 2.24, "density_g_per_cm3": 12.93, "volume_Å3_per_atom": 12.5, "magnetic_order": "antiferromagnetic", "kind_of_order_is_decided_in_this_method": false, "net_moment_μB_per_formula_unit": 0.0, "formation_energy_with_spin_orbit_eV_per_atom": 0.157, "band_gap_with_spin_orbit_eV": 0.0, "states_at_fermi_level_with_spin_orbit_per_eV_per_atom": 0.98, "dimensions_of_bonding": 3, "is_polar": false, "nearest_neighbours_Å": {"Cr–Cr": 2.34, "W–Cr": 2.77, "Cr–Ir": 2.78}, "neighbours": {"W": "12 Cr at 2.77 Å and 4 Ir at 2.90 Å", "Cr": "6 Cr (3 at 2.34 and 3 at 2.40 Å), 3 W at 2.77 Å and 3 Ir at 2.78 Å [icosahedron]", "Ir": "12 Cr at 2.78 Å and 4 W at 2.90 Å"}, "lowest_mixture_of_other_formulas": [{"formula": "Cr", "share_of_atoms": 0.667}, {"formula": "WIr", "space_group": "Pmma", "share_of_atoms": 0.333, "formation_energy_eV_per_atom": -0.301, "structure_is_from": "the Materials Project"}], "energy_above_that_mixture_meV_per_atom": 259}, "structure": {"cell": {"a": 6.694}, "sites": [["W", "4a", 0, 0, 0], ["Cr", "16e", 0.6265, 0.6265, 0.6265], ["Ir", "4c", 0.25, 0.25, 0.25]], "relaxed_in": "r²SCAN", "before_relaxation": {"source": "a calculated one from the Alexandria database", "space_group": "F-43m", "cell": {"a": 6.742}, "sites": [["W", "4a", 0, 0, 0], ["Cr", "16e", 0.6264, 0.6264, 0.6264], ["Ir", "4c", 0.25, 0.25, 0.25]]}}, "notes_on_the_results": {"notes": ["The magnetic order is undecided, since the lowest states are too close to rank with confidence. DFT often gives a metal weak moments that the real one lacks, so this one's may not be real.", "In its magnetic order, a distortion strains the crystal by up to 0.3%, which is averaged out in the structure that is given."]}, "run_times": {"relaxation_and_ground_state": ["The learned potential PET-OMat, first guess at the structure, which DFT may not use (6 atoms): 8 s on 4 vCPUs (AMD EPYC).", "r²SCAN single point, 14 runs: from 5 s (6 atoms, 5×5×5 k-mesh, spin-polarised) to 45 s (6 atoms, 11×11×11 k-mesh, spin-polarised) on 4 vCPUs, summing to 5.2 min.", "r²SCAN single point, 5 runs (spin-polarised): from 10 s (12 atoms, 256 k-points, light settings) to 24 s (12 atoms, 432 k-points, light settings) on 16 vCPUs, summing to 79 s.", "r²SCAN relaxation (6 atoms, 8×8×8 k-mesh, 5 steps): 11 s on 4 vCPUs (Intel Xeon).", "r²SCAN relaxation, 5 runs (6 atoms, spin-polarised): from 17 s (8×8×8 k-mesh, 6 steps) to 36 s (1,152 k-points, 5 steps) on 16 vCPUs (AMD EPYC), summing to 2.1 min.", "r²SCAN single point with band energies (6 atoms, 1,152 k-points, bands at 433 k-points, spin-polarised): 26 s on 16 vCPUs (AMD EPYC).", "r²SCAN single point with density of states (6 atoms, 6×6×6 k-mesh, 12×12×12 k-mesh for the density of states, spin-polarised): 24 s on 16 vCPUs (Intel Xeon).", "r²SCAN+SOC single point with density of states (6 atoms, 6×6×6 k-mesh, 12×12×12 k-mesh for the density of states): 36 s on 16 vCPUs (AMD EPYC).", "Together these used 1.7 vCPU-hours."]}}